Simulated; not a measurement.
{"formula": "NiAu2Zn4", "space_group": "I4/mmm", "property": "electric field gradients and quadrupole couplings", "method": {"name": "r²SCAN", "program": "our DFT code", "known_error": "These runs use's own PAW data, which differ from the ground state's."}, "notes": ["The gradients are for atoms at rest. Vzz is the tensor's principal value of largest size. A coupling is the size of eQVzz/h, for the isotope's tabulated quadrupole moment Q (Stone, IAEA, INDC(NDS)-0833, 2021).", "Spin–orbit coupling is left out, which can move the gradients at and beside Au. In our tests it moved some heavy elements' by next to nothing, and Bi's in Bi₂Se₃ by over half."], "caution": "Some of these results are doubtful; see the notes after them.", "structure": {"cell": {"a": 4.197, "c": 12.119}, "sites": [["Ni", "2a", 0, 0, 0], ["Au", "4e", 0, 0, 0.2416], ["Zn", "8g", 0, 0.5, 0.1047]], "relaxed_in": "r²SCAN", "starting_structure": "a calculated one from the Alexandria database"}, "values": {"sites": {"Ni": {"Vzz_1e21_V_per_m2": -0.33, "asymmetry": 0.0, "isotope": "61Ni", "quadrupole_coupling_size_MHz": 1.29, "highest_NQR_line_MHz": 0.646}, "Au": {"Vzz_1e21_V_per_m2": -5.65, "asymmetry": 0.0, "Vzz_axis": "along c (towards a neighbouring Ni)", "isotope": "197Au", "quadrupole_coupling_size_MHz": 74.7, "highest_NQR_line_MHz": 37.4}, "Zn": {"Vzz_1e21_V_per_m2": 5.51, "asymmetry": 0.35, "isotope": "67Zn", "quadrupole_coupling_size_MHz": 16.3, "highest_NQR_line_MHz": 4.76}}}, "ground_state": {"method": "r²SCAN", "program": "our DFT code", "energy_above_hull_meV_per_atom": 60, "magnetic_order": "none"}, "notes_on_the_results": {"notes": ["At Au, a coarser mesh of k-points changes the gradient by 6%.", "By Löwdin's projections in our DFT code, Au's d orbitals hold 9.78 electrons, and dxy + dx²−y² − (dxz + dyz)/2 − dz² is 0.00, with z along the axis of Vzz. These counts move charge from anions to cations, so they compare only between sites with like neighbours, and to about 0.03 electron. A positive imbalance makes Vzz more positive, but uneven p orbitals, which aren't counted, often outweigh it.", "The gradient at Au is less sure than the known error says. Those of linear gold(I) were 11 to 38% too small, and those of square-planar gold(III) up to 1.9 mm/s off, most of all where the measured one is near zero.", "The gradient at Ni is less sure than the known error says. In our repeats of gradients over 0.3 × 10²¹ V/m² that passed our other checks, our DFT code's and VASP's sizes differed by over a quarter at 17 of 48 sites of Ni, against 4% of the sites of most other elements.", "At Ni and Zn, a coarser mesh of k-points may change the gradient by up to a quarter, or by 0.04 × 10²¹ V/m² where it is small."]}, "run_times": {"this_property": ["Our DFT code, r²SCAN single point with electric field gradients (7 atoms, 4,000 k-points): 56 s on 4 vCPUs (Intel Xeon).", "Our DFT code, r²SCAN single point with electric field gradients on a coarser k-mesh as a check (7 atoms, 1,728 k-points): 21 s on 4 vCPUs (Intel Xeon).", "Our DFT code, r²SCAN single point (7 atoms, 800 k-points): 20 s on 4 vCPUs (AMD EPYC).", "Together these used 6.5 vCPU-minutes."]}}